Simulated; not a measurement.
{"formula": "SnGeTe2", "space_group": "R3m", "property": "Seebeck coefficient against doping and temperature", "of": {"carriers": "holes"}, "method": {"name": "Boltzmann equation at a constant relaxation time, on HSE06's bands with spin–orbit coupling, as our own script fitted them to its levels and r²SCAN's", "program": "The DFT code and BoltzTraP2 26.3.1", "known_error": "In our tests on five undoped semimetals at 300 K, it had the wrong sign in two, and missed the measured coefficients by 8 to 79 μV/K, while it gave another, Fe₂VAl, a false gap of about 1 eV. In later tests with the DFT code on ScAs and WSi₂, whose bands overlap by over 1 eV, it had the right signs, and missed their small coefficients by up to 7 μV/K. In our tests on 16 doped crystals with gaps under 1 eV in r²SCAN, it missed 66 measured coefficients by 20 μV/K in the median, and nine in ten by under 70. Our checks add no k-points between the lines that a note describes, so a value can occasionally be off by several times what they show, above all where many bands cross near an edge, as in a supercell."}, "notes": ["Each mass is that of one parabolic band with as many holes and the same conductivity or Seebeck coefficient. Those are of the holes alone, and count the undoped crystal's own among them.", "The values without an axis are for grains of all orientations side by side.", "While one sign of carrier conducts, the coefficient depends on how the relaxation time changes with energy, and not on its length. The second set of values has scattering in proportion to the density of states, which in doped crystals missed measurements by more, nearly always falling short, and sometimes had the wrong sign.", "Doping only moves the Fermi level in the static crystal's bands, which is crude at 10²¹ per cm³. Phonon drag and polarons are left out, and whether the crystal can be so doped or so heated isn't calculated.", "The remaining notes are on the crystal's structure and ground state.", "With spin–orbit coupling a gap in r²SCAN+rVV10 is usually too narrow, so it needn't be nearer the real one than the gap without."], "caution": "Some of these results are doubtful; see the notes after them.", "values": {"net_doping_per_cm3": [1e+18, 1e+19, 1e+20, 1e+21], "seebeck_coefficient_microvolt_per_K": {"300 K": [-19, 133, 51, null], "600 K": [-79, -24, 99, null], "900 K": [-91, -69, 85, null]}, "seebeck_coefficient_with_scattering_by_density_of_states_microvolt_per_K": {"300 K": [22, 123, 20, null], "600 K": [42, 63, 46, null], "900 K": [37, 43, 55, null]}, "seebeck_coefficient_by_axis_microvolt_per_K": {"a": {"300 K": [39, 149, 50, null], "600 K": [-29, 22, 100, null], "900 K": [-46, -25, 101, null]}, "c": {"300 K": [-176, 46, 55, null], "600 K": [-207, -167, 92, null], "900 K": [-204, -191, 9, null]}}, "conductivity_over_relaxation_time_1e18_per_ohm_m_s": {"300 K": [0.85, 1.3, 9.3, null], "600 K": [3.7, 3.6, 9.0, null], "900 K": [8.0, 7.9, 10, null]}, "conductivity_over_relaxation_time_by_axis_1e18_per_ohm_m_s": {"a": {"300 K": [0.93, 1.7, 12, null], "600 K": [4.0, 4.1, 12, null], "900 K": [8.6, 8.6, 12, null]}, "c": {"300 K": [0.69, 0.65, 3.9, null], "600 K": [3.1, 2.7, 4.0, null], "900 K": [6.8, 6.4, 5.3, null]}}, "undoped_seebeck_coefficient_microvolt_per_K": {"300 K": -52, "600 K": -85, "900 K": -93}, "undoped_seebeck_coefficient_with_scattering_by_density_of_states_microvolt_per_K": {"300 K": -2, "600 K": 39, "900 K": 36}, "undoped_seebeck_coefficient_by_axis_microvolt_per_K": {"a": {"300 K": 7, "600 K": -36, "900 K": -49}, "c": {"300 K": -196, "600 K": -210, "900 K": -206}}, "undoped_conductivity_over_relaxation_time_1e18_per_ohm_m_s": {"300 K": 0.86, "600 K": 3.7, "900 K": 8.1}, "undoped_conductivity_over_relaxation_time_by_axis_1e18_per_ohm_m_s": {"a": {"300 K": 0.91, "600 K": 4.0, "900 K": 8.7}, "c": {"300 K": 0.75, "600 K": 3.2, "900 K": 6.9}}, "undoped_carriers_of_each_sign_per_cm3": {"300 K": 3.3e+18, "600 K": 1.6e+19, "900 K": 4e+19}, "fermi_level_below_the_valence_band_top_eV": {"300 K": [-0.02, 0.01, 0.16, null], "600 K": [-0.01, 0.01, 0.15, null], "900 K": [0.01, 0.02, 0.12, null]}, "conductivity_mass_in_electron_masses": {"300 K": [0.25, 0.25, 0.3, null], "600 K": [0.28, 0.28, 0.32, null], "900 K": [0.32, 0.32, 0.35, null]}, "seebeck_mass_in_electron_masses": {"300 K": [0.44, 0.42, 0.37, null], "600 K": [0.4, 0.4, 0.43, null], "900 K": [0.44, 0.44, 0.47, null]}, "highest_power_factor_over_relaxation_time_1e10_W_per_m_K2_s": {"300 K": 3.7, "600 K": 12, "900 K": 20}, "doping_at_that_power_factor_per_cm3": {"300 K": 4e+20, "600 K": 3e+20, "900 K": 4e+20}, "seebeck_coefficient_at_that_power_factor_microvolt_per_K": {"300 K": 38, "600 K": 71, "900 K": 89}, "with_a_coefficient_of_at_least_100_microvolt_per_K": {"highest_power_factor_over_relaxation_time_1e10_W_per_m_K2_s": {"300 K": 3.7, "600 K": 8.6, "900 K": 19}, "doping_at_that_power_factor_per_cm3": {"300 K": 3e+19, "600 K": 9e+19, "900 K": 3e+20}, "seebeck_coefficient_at_that_power_factor_microvolt_per_K": {"300 K": 114, "600 K": 101, "900 K": 100}}, "gap_of_these_bands_eV": 0.05}, "structure": {"cell": {"a": 4.184, "c": 24.708}, "sites": [["Sn", "3a", 0, 0, 0], ["Ge", "3a", 0, 0, 0.1752], ["Te", "3a", 0, 0, 0.5974], ["Te", "3a", 0, 0, 0.7841]], "relaxed_in": "r²SCAN+rVV10", "starting_structure": "a calculated one from the Alexandria database"}, "ground_state": {"method": "r²SCAN+rVV10", "program": "dft", "energy_above_hull_meV_per_atom": 63, "magnetic_order": "none"}, "notes_on_the_results": {"notes": ["The bands are r²SCAN's, corrected by a fit to HSE06's own levels at 57 k-points. Near the edges the fit misses a point that is left out of it by about 2 meV, on average.", "The bands have a gap of 0.05 eV, against an overlap of 0.05 eV in r²SCAN with spin–orbit coupling. A narrow gap or an overlap can change much with the method, and these results with it.", "Within 0.3 eV of their top, the valence bands have maxima at a point near k = (0.03, 0.04, 0.02) (one valley, with one spin). Here k is in the reciprocal axes of the conventional cell. Valleys with a barrier of under 15 meV between them count as one. Where the coupling parts the spins, a valley that is named for a point may lie beside it. Where two bands cross, the interpolation can make the crossing look like a valley.", "The sums count the calculated bands' states within 1.2 eV of the band edges, with BoltzTraP2's limit on the Fermi function's argument (fd._FD_XMAX) set to 60. For the second set, our script finds the mean squared velocity at each energy in bins of 0.005 meV, on up to eight randomly shifted k-meshes.", "BoltzTraP2 interpolated the bands from 3,409 k-points that symmetry leaves distinct, and misses further points near the edges by about 1 meV. The crystal's lattice planes lie up to 8.2 Å apart, so each k-point near a band edge was put on a line of 16 across the zone, at right angles to those planes. As a check, the sums were repeated with lines of half as many, and with a Fourier series that is smoother from one line to the next, and on a coarser mesh of the interpolated bands, each time with other random shifts. That changes the given tables of Seebeck coefficients and conductivities by 1% or less, with a coefficient's size taken as at least 86 μV/K and at most 500.", "The undoped crystal's own electrons and holes change the coefficient by 10 μV/K or more up to 10¹⁹ per cm³ at 300 K, up to 10¹⁹ at 600 K and up to 10²⁰ at 900 K, and the second set's often at heavier doping and lower temperature too. Those values, of which some even have their sign reversed, hang on the gap, and on giving electrons and holes the same relaxation time.", "The undoped values hang on the gap, and the coefficient above all on the assumption that electrons and holes have the same relaxation time. At 600 and 900 K the two sets disagree even in its sign, so the bands alone don't settle it.", "A null Seebeck coefficient at one doping is where the Fermi level would lie over 0.5 eV beyond the gap, which wasn't calculated.", "The highest power factor is sought among the dopings of 10¹⁷ to 10²¹ per cm³ that give the coefficient the carriers' own sign, and leave the Fermi level within 0.5 eV of the gap. At 300, 600 and 900 K its coefficient is under 100 μV/K in size, so the carriers' own conduction of heat would leave a poor thermoelectric.", "The remaining notes are on the crystal's structure and ground state.", "Another structure of this formula, one from Alexandria in space group R-3m, lies 27 meV per atom below the crystal.", "In r²SCAN+rVV10, a gap as narrow as this crystal's is often half the real one, or less."]}, "run_times": {"this_property": ["r²SCAN single point, 2 runs (4 atoms): 3 s (100 k-points) and 6 s (392 k-points) on 4 vCPUs (AMD EPYC).", "r²SCAN single point with band energies, 5 runs (4 atoms, 242 k-points): from 4 s (bands at 9 k-points) to 9 s (bands at 151 k-points) on 4 vCPUs (AMD EPYC), summing to 32 s.", "r²SCAN+SOC single point with band energies, 19 runs (4 atoms, 196 k-points): from 14 s (bands at 48 k-points) to 73 s (bands at 216 k-points) on 16 vCPUs, summing to 11 min.", "r²SCAN+SOC single point with band energies, 3 runs (4 atoms, 196 k-points): from 13 s (bands at 4 k-points) to 18 s (bands at 10 k-points) on 4 vCPUs (AMD EPYC), summing to 46 s.", "Gaussian-process model of a hybrid's correction to the bands, 3 runs: 1 to 2 s each on 4 vCPUs (Intel Xeon), summing to 4 s.", "HSE06+SOC single point with band energies, 2 runs (4 atoms, 50 k-points, light settings): 81 s (bands at 20 k-points) and 88 s (bands at 27 k-points) on 16 vCPUs (AMD EPYC).", "BoltzTraP2, band interpolation and Boltzmann transport, 2 runs (4 atoms, 8 bands, 3,409 irreducible k-points): 4.4 to 5.2 min each on 16 vCPUs (AMD EPYC).", "BoltzTraP2, band interpolation and Boltzmann transport, 2 runs (4 atoms, 8 bands): 1.9 min (3,409 irreducible k-points) and 2.0 min (2,073 irreducible k-points) on 4 vCPUs (AMD EPYC).", "BoltzTraP2, band interpolation and search for valleys (4 atoms, 8 bands, 604 irreducible k-points): 28 s on 4 vCPUs (AMD EPYC).", "Together these used 6.7 vCPU-hours."]}}